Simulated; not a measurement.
{"formula": "AlAs", "space_group": "F-43m", "property": "surface energy and band edges", "of": {"face": "(1 0 0)", "termination": "half a plane of Al, with As at 1.42 Å beneath it as cut"}, "method": {"name": "r²SCAN on a slab, with HSE06 for the band edges that are marked so", "program": "dft", "known_error": "In our tests on ten faces, ionisation energies were on average 0.4 eV off in HSE06 and 0.8 in r²SCAN, and up to 1.1 and 1.7 too low (MgO), and seven faces' affinities 0.3 and 0.4 eV off on average, and up to 0.9 and 1.2; the surface energy is untested."}, "notes": ["The band edges are the crystal's own, and leave out the face's states in the gap.", "The cut leaves half of one plane on each side, and a face that ends in a whole plane can have very different values.", "The cut breaks 12.4 Al–As (2.46 Å) bonds per nm², for the two new faces together.", "The slab is bare and stoichiometric. A learned potential (PET-OMat) chose its cut and starting positions, from which r²SCAN relaxed it, with its middle held. A reconstruction may have been missed.", "The remaining notes are on the crystal's structure and ground state.", "The gap in r²SCAN is typically 20 to 30% too narrow, by our tests."], "caution": "Some of these results are doubtful; see the notes after them.", "values": {"surface_energy_J_per_m2": 1.21, "ionisation_energy_eV": 5.52, "electron_affinity_eV": 3.71, "ionisation_energy_hse06_eV": 5.7, "electron_affinity_hse06_eV": 3.6, "gap_at_face_eV": 1.23, "empty_surface_states_below_conduction_bottom_eV": 0.58, "tensile_surface_stress_averaged_over_directions_N_per_m": -0.1, "outer_atoms_move_out_from_slab_middle_A": {"Al": -1.36}}, "measured": ["Measured on AlAs (F-43m): electron affinity 3.5 eV (300 K).", "Measured on AlAs (zincblende, F-43m): electron affinity 3.5 eV (298 K).", "Measured on AlAs (F-43m): ionisation energy 6 eV."], "structure": {"cell": {"a": 5.678}, "sites": [["Al", "4a", 0, 0, 0], ["As", "4c", 0.25, 0.25, 0.25]], "relaxed_in": "r²SCAN", "starting_structure": "a measured one from the Crystallography Open Database", "slab": {"atoms": 28, "thickness_A": 19.9, "surface_cell": {"a": 5.68, "b": 5.68, "gamma": 90.0}}}, "ground_state": {"method": "r²SCAN", "program": "dft", "energy_above_hull_meV_per_atom": 0, "magnetic_order": "none"}, "notes_on_the_results": {"notes": ["Relaxing moves Al atoms by up to 1.4 Å, so the values are of a face that has rearranged, and may no longer end as it was cut."]}, "run_times": {"this_property": ["The learned potential PET-OMat, first guess at the structure, which DFT may not use (2 atoms): 10 s on 4 vCPUs (Intel Xeon).", "The learned potential PET-OMat, screening and relaxations of candidate slabs, 4 runs (at most 128 atoms): from 32 s (1 face) to 72 s (7 faces) on 16 vCPUs (AMD EPYC), summing to 3.1 min.", "r²SCAN relaxation in a fixed cell, 2 runs (cell with vacuum): 33 s (16 atoms, 12 k-points, 3 steps) and 2.5 min (20 atoms, 9 k-points, 5 steps) on 4 vCPUs.", "r²SCAN relaxation in a fixed cell, 2 runs (cell with vacuum, 3 steps): 21 s (28 atoms, 9 k-points) and 22 s (22 atoms, 12 k-points) on 16 vCPUs (AMD EPYC).", "r²SCAN single point, 10 runs: from 2 s (2 atoms, 285 k-points) to 57 s (28 atoms, 16 k-points, cell with vacuum) on 4 vCPUs, summing to 2.8 min.", "r²SCAN single point, 6 runs: from 8 s (2 atoms, 4,900 k-points) to 6.2 min (48 atoms, 56 k-points, cell with vacuum) on 16 vCPUs, summing to 10 min.", "r²SCAN single point with band energies, 2 runs (cell with vacuum): 23 s (22 atoms, 20 k-points, bands at 33 k-points) and 40 s (28 atoms, 16 k-points, bands at 28 k-points) on 16 vCPUs (AMD EPYC).", "r²SCAN single point with band energies, 2 runs (2 atoms, bands at 1 k-point): 1 s (5×5×5 k-mesh) and 3 s (6×6×6 k-mesh) on 4 vCPUs.", "HSE06 single point with band energies (2 atoms, 6×6×6 k-mesh, bands at 1 k-point): 5 s on 16 vCPUs (Intel Xeon).", "HSE06 single point, 2 runs (9 k-points, cell with vacuum): 61 s (16 atoms) and 2.5 min (20 atoms) on 16 vCPUs.", "Together these used 5.4 vCPU-hours.", "These runs were for 4 cuts of its faces together."]}}